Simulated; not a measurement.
{"material": "amorphous SiO₂/largely crystalline HfO₂ with an oxide layer of 75% Be and 25% Th", "family": "dipole layers between amorphous silica and largely crystalline hafnia", "design": {"dopant": "Be", "codopant": "Th", "share": 25}, "added_cations_1e14_per_cm2": {"Be": 5.44, "Th": 1.81}, "method": "Learned potentials made this structure. NEP89 quenched the two films, and PET-MAD relaxed them, and then, with every mass set to 25 u, melted the middle of the stack at 5000 K, held it at 3200 K for 4.5 ps, cooled it to 1400 K in 9 ps and then to 100 K, and relaxed it. r²SCAN at 500 eV (PAW, Γ point, dipole correction) then relaxed it for up to 12 steps, towards 0.12 eV/Å. Atoms tagged 0 stayed where the potentials put them, and those tagged 2 moved as one body. The undoped stacks' and crystalline oxides' values were calculated beforehand in the DFT code, with the same PAW files. A threshold shift is the vacuum step of a blank, which is the same stack with a layer of HfO₂, less this stack's.", "check_against_measurements": "This method missed its check: for six elements, differences between mean shifts were 0.32 V off, where 0.25 was allowed and predicting no change gives 0.44. That supports a large change's direction, and not its size. The other quantities are unchecked. No measured shift was compared for Be. No measured shift was compared for Th.", "limits": "There is no silicon channel, gate metal or fixed charge, and the layer was put at the interface by hand. The potentials have no explicit long-range electrostatics. PET-MAD's energies favour large dipoles more than r²SCAN's do, so it probably exaggerates differences between layers. The slab's free faces can set its gap. The melt's height is fixed by an assumed volume for each oxide, which the added thickness mostly repeats.", "note": "This is one small glass. Its step scatters from glass to glass by 0.6 to 1.2 V, depending on the layer, so only the mean of many is a prediction. A state's shares are as the DFT code divides it among the atoms, and another division would give other shares.", "zero_of_the_shifts": "The blank only adds HfO₂ to HfO₂, which should shift nothing, yet its vacuum step lies 0.26 ± 0.05 V from that of the stack with no layer, for an unknown cause. So the zero of these shifts is unsure by about that much, and those from the blank were mostly more negative than the measured ones. This layer's mean shift is negative from the blank and positive from the stack with no layer, so the calculation doesn't show which way it moves a threshold.", "threshold_shift_of_all_cells_V": {"mean": -0.109, "standard_error": 0.065, "cells": 127, "mean_from_the_stack_with_no_layer": 0.157}, "r2SCAN": {"vacuum_step_hafnia_less_silica_eV": -1.496, "slab_gap_eV": 4.511, "highest_filled_state_shares": {"Si": 0.01, "O": 0.92, "Hf": 0.02, "Be": 0.02, "Th": 0.03}, "lowest_empty_state_shares": {"Si": 0.0, "O": 0.39, "Hf": 0.6, "Be": 0.0, "Th": 0.0}, "threshold_shift_V": -0.299, "largest_force_left_eV_per_angstrom": 0.064, "dopants": {"Be": {"effective_coordination_number": 3.29, "oxygen_bond_angstrom": 1.586, "share_of_its_oxygens_on_Si": 0.4, "share_of_its_oxygens_on_Hf": 0.53}, "Th": {"effective_coordination_number": 5.44, "oxygen_bond_angstrom": 2.322, "share_of_its_oxygens_on_Si": 0.08, "share_of_its_oxygens_on_Hf": 0.75}}, "Si_O_Si_bridges": 43, "oxygens_on_one_Si": 10, "O_O_bonds": 0}, "structure_from_the_learned_potentials": {"cell_angstrom": [10.5, 10.5, 28.0], "elements": "Si O O Si O O Si O O O O O O O O O O O Si Si O Si O O O O Si Si O O Si O O Si Si O Si O Si Si O O O O Si Si O O O O O O O Si Si O O O Si Si Si O O Si O O O Si O O O Si O O O O Hf O O O O Hf O O O O Hf O O O O O O Hf O Hf O O Hf O O O O Hf Hf Hf Hf Hf O Hf Hf Hf Hf O Hf Hf Hf O Hf O O O O Hf O Hf O O O O O O O O O O Hf O O Hf O Hf O O Be Be O O Th O O O O Be Be O Be O Th O Be O", "tags": "001001101000110110010000100110111011001001111000011011011100100101110101111211211112112222121222212212221121211121221122111221112212122211222112111111111111111111", "positions_angstrom": [[9.808, 4.388, 6.02], [6.827, 3.411, 7.814], [9.487, 6.774, 12.085], [0.954, 9.727, 6.468], [6.502, 7.398, 5.472], [4.921, 6.671, 9.868], [2.97, 4.474, 9.19], [2.878, 5.903, 8.376], [8.664, 7.611, 9.781], [0.759, 0.532, 5.482], [5.803, 4.938, 6.024], [9.678, 7.114, 7.475], [4.442, 8.172, 13.251], [4.768, 10.275, 11.03], [9.866, 4.404, 7.635], [3.412, 8.571, 9.256], [8.888, 1.738, 11.962], [4.779, 7.23, 7.309], [6.358, 0.833, 6.456], [8.874, 0.377, 11.117], [8.28, 4.0, 5.626], [10.03, 7.358, 5.912], [0.396, 3.266, 5.527], [7.738, 0.859, 7.354], [6.068, 4.392, 10.319], [0.888, 8.255, 5.786], [6.811, 3.658, 6.217], [9.968, 7.021, 10.609], [2.314, 9.947, 11.365], [4.859, 0.7, 7.172], [0.001, 4.317, 9.127], [3.411, 4.756, 10.736], [5.997, 1.568, 12.619], [3.263, 0.778, 7.606], [5.819, 3.31, 9.125], [5.699, 6.299, 14.866], [3.914, 7.117, 8.652], [10.159, 9.804, 7.49], [5.995, 0.87, 11.184], [6.037, 6.415, 6.667], [4.265, 3.652, 8.633], [8.766, 4.161, 12.739], [6.006, 1.847, 9.863], [1.539, 3.761, 9.044], [4.918, 5.409, 10.888], [0.844, 1.93, 6.332], [7.196, 6.24, 7.825], [6.655, 10.052, 5.474], [10.175, 5.834, 5.346], [0.634, 3.047, 12.464], [0.069, 5.787, 9.781], [2.39, 1.992, 6.895], [0.747, 8.038, 10.729], [3.435, 9.929, 10.155], [7.415, 8.677, 5.869], [9.973, 9.95, 11.857], [9.66, 3.449, 10.214], [3.181, 0.728, 9.216], [9.21, 0.554, 8.001], [8.287, 7.394, 8.244], [9.672, 3.162, 11.83], [6.299, 2.237, 5.611], [8.869, 8.301, 5.224], [0.915, 9.194, 11.834], [10.222, 1.77, 7.532], [3.123, 6.164, 14.191], [7.336, 10.374, 11.273], [4.588, 6.628, 13.693], [7.6, 8.695, 7.511], [9.193, 0.504, 9.577], [2.43, 9.941, 7.136], [9.059, 4.798, 14.204], [7.443, 3.154, 17.888], [7.807, 5.694, 17.064], [5.949, 5.691, 18.959], [6.077, 8.969, 22.764], [1.954, 5.445, 15.587], [9.872, 2.316, 17.81], [2.579, 8.972, 22.766], [4.957, 2.883, 14.936], [9.508, 5.254, 19.136], [6.078, 9.487, 17.206], [0.205, 4.904, 14.373], [4.324, 6.566, 20.762], [2.335, 2.521, 18.299], [6.97, 8.493, 15.748], [4.322, 2.569, 22.338], [9.576, 6.53, 22.723], [0.826, 9.291, 20.953], [2.576, 3.717, 22.776], [8.492, 3.83, 15.395], [6.073, 1.276, 22.709], [9.527, 9.784, 14.853], [2.576, 10.406, 21.233], [0.818, 1.321, 20.753], [6.078, 10.407, 21.236], [4.322, 1.316, 20.752], [9.688, 7.732, 18.36], [9.577, 10.41, 21.239], [9.577, 8.974, 22.771], [2.611, 0.066, 19.123], [4.327, 9.289, 20.947], [7.826, 1.32, 20.757], [4.328, 7.823, 22.343], [0.792, 1.133, 18.558], [7.965, 1.295, 18.459], [0.823, 2.568, 22.343], [0.713, 9.034, 15.369], [6.071, 3.717, 22.766], [0.705, 6.558, 18.525], [7.908, 6.854, 18.681], [9.212, 4.162, 17.338], [7.829, 7.823, 22.343], [7.458, 0.446, 16.726], [6.074, 5.157, 21.242], [2.574, 5.158, 21.248], [4.131, 6.504, 18.618], [0.606, 4.987, 17.152], [0.826, 7.825, 22.348], [9.574, 1.278, 22.714], [6.804, 8.444, 18.65], [2.748, 9.467, 15.413], [3.442, 1.41, 13.616], [9.576, 5.16, 21.249], [7.829, 6.569, 20.761], [2.852, 9.267, 17.487], [9.558, 0.187, 19.158], [4.665, 3.303, 18.048], [7.827, 4.043, 20.956], [7.83, 9.292, 20.951], [2.632, 5.145, 19.154], [2.576, 6.53, 22.719], [6.092, 0.528, 19.039], [2.572, 1.275, 22.704], [0.825, 4.044, 20.961], [6.079, 6.527, 22.714], [3.547, 9.884, 13.672], [1.215, 7.343, 16.333], [4.321, 4.04, 20.951], [7.824, 2.571, 22.343], [9.573, 3.72, 22.775], [4.202, 1.504, 18.68], [2.387, 7.748, 18.769], [0.822, 6.571, 20.765], [8.41, 7.116, 13.035], [3.099, 3.94, 18.132], [8.346, 6.246, 14.344], [3.559, 5.238, 16.914], [7.516, 10.174, 14.197], [0.996, 10.203, 17.075], [1.358, 8.959, 13.38], [5.311, 0.014, 14.53], [2.22, 3.556, 14.761], [3.436, 2.682, 14.498], [7.014, 7.265, 14.743], [7.361, 8.169, 13.309], [5.074, 1.575, 13.903], [4.317, 0.173, 17.206], [5.947, 4.315, 16.411], [5.151, 5.769, 12.416], [1.055, 3.678, 13.744], [4.489, 8.035, 17.329]]}, "structure_after_r2SCAN": {"cell_angstrom": [10.5, 10.5, 28.0], "elements": "Si O O Si O O Si O O O O O O O O O O O Si Si O Si O O O O Si Si O O Si O O Si Si O Si O Si Si O O O O Si Si O O O O O O O Si Si O O O Si Si Si O O Si O O O Si O O O Si O O O O Hf O O O O Hf O O O O Hf O O O O O O Hf O Hf O O Hf O O O O Hf Hf Hf Hf Hf O Hf Hf Hf Hf O Hf Hf Hf O Hf O O O O Hf O Hf O O O O O O O O O O Hf O O Hf O Hf O O Be Be O O Th O O O O Be Be O Be O Th O Be O", "tags": "001001101000110110010000100110111011001001111000011011011100100101110101111211211112112222121222212212221121211121221122111221112212122211222112111111111111111111", "positions_angstrom": [[9.808, 4.388, 6.02], [6.827, 3.411, 7.814], [9.483, 6.936, 12.123], [0.954, 9.727, 6.468], [6.502, 7.398, 5.472], [4.912, 6.674, 9.868], [2.961, 4.472, 9.181], [2.878, 5.903, 8.376], [8.617, 7.588, 9.787], [0.759, 0.532, 5.482], [5.803, 4.938, 6.024], [9.678, 7.114, 7.475], [4.302, 8.099, 13.254], [4.786, 10.203, 10.946], [9.866, 4.404, 7.635], [3.387, 8.563, 9.22], [8.802, 1.748, 11.936], [4.779, 7.23, 7.309], [6.358, 0.833, 6.456], [8.842, 0.38, 11.108], [8.28, 4.0, 5.626], [10.03, 7.358, 5.912], [0.396, 3.266, 5.527], [7.738, 0.859, 7.354], [6.066, 4.39, 10.311], [0.888, 8.255, 5.786], [6.811, 3.658, 6.217], [9.921, 7.018, 10.612], [2.316, 9.876, 11.344], [4.859, 0.7, 7.172], [-0.022, 4.288, 9.122], [3.399, 4.75, 10.723], [5.897, 1.444, 12.63], [3.263, 0.778, 7.606], [5.818, 3.302, 9.126], [5.575, 6.174, 14.84], [3.914, 7.117, 8.652], [10.159, 9.804, 7.49], [5.975, 0.817, 11.164], [6.037, 6.415, 6.667], [4.265, 3.652, 8.633], [8.725, 4.228, 12.579], [5.999, 1.84, 9.877], [1.526, 3.767, 9.04], [4.905, 5.4, 10.87], [0.844, 1.93, 6.332], [7.196, 6.24, 7.825], [6.655, 10.052, 5.474], [10.175, 5.834, 5.346], [0.576, 3.04, 12.334], [-0.021, 5.717, 9.866], [2.39, 1.992, 6.895], [0.705, 8.032, 10.581], [3.427, 9.908, 10.122], [7.415, 8.677, 5.869], [10.01, 9.996, 11.763], [9.596, 3.361, 10.113], [3.158, 0.726, 9.215], [9.21, 0.554, 8.001], [8.287, 7.394, 8.244], [9.605, 3.148, 11.734], [6.299, 2.237, 5.611], [8.869, 8.301, 5.224], [0.874, 9.142, 11.724], [10.222, 1.77, 7.532], [3.022, 6.054, 14.147], [7.321, 10.335, 11.266], [4.485, 6.552, 13.672], [7.6, 8.695, 7.511], [9.144, 0.515, 9.567], [2.43, 9.941, 7.136], [9.053, 4.79, 14.073], [7.133, 2.94, 17.658], [7.508, 5.464, 16.948], [5.609, 5.416, 18.852], [5.714, 8.721, 22.667], [1.785, 5.369, 15.504], [9.536, 2.128, 17.789], [2.216, 8.724, 22.668], [4.754, 2.745, 14.852], [9.188, 5.029, 19.031], [5.745, 9.257, 17.172], [0.192, 4.982, 14.142], [3.961, 6.318, 20.664], [1.974, 2.282, 18.258], [6.775, 8.314, 15.758], [3.959, 2.321, 22.24], [9.212, 6.282, 22.625], [0.463, 9.043, 20.855], [2.212, 3.469, 22.678], [8.638, 3.723, 15.218], [5.71, 1.028, 22.611], [9.361, 9.753, 14.665], [2.213, 10.158, 21.135], [0.455, 1.073, 20.655], [5.715, 10.159, 21.138], [3.958, 1.068, 20.655], [9.338, 7.504, 18.264], [9.214, 10.163, 21.141], [9.214, 8.726, 22.673], [2.249, -0.192, 19.026], [3.964, 9.041, 20.849], [7.463, 1.072, 20.659], [3.964, 7.575, 22.245], [0.432, 0.88, 18.461], [7.63, 1.116, 18.378], [0.46, 2.321, 22.245], [0.476, 8.9, 15.202], [5.707, 3.469, 22.668], [0.377, 6.361, 18.453], [7.572, 6.611, 18.58], [8.961, 3.965, 17.203], [7.465, 7.575, 22.246], [7.158, 0.22, 16.684], [5.711, 4.909, 21.144], [2.211, 4.91, 21.151], [3.806, 6.312, 18.539], [0.322, 4.88, 16.998], [0.463, 7.577, 22.25], [9.211, 1.03, 22.616], [6.36, 8.134, 18.617], [2.446, 9.442, 15.316], [3.277, 1.313, 13.48], [9.213, 4.912, 21.152], [7.466, 6.321, 20.663], [2.488, 9.017, 17.379], [9.194, -0.044, 19.059], [4.289, 3.05, 17.986], [7.463, 3.795, 20.858], [7.467, 9.044, 20.853], [2.294, 4.915, 19.054], [2.213, 6.282, 22.621], [5.754, 0.278, 18.944], [2.209, 1.027, 22.606], [0.462, 3.796, 20.863], [5.716, 6.279, 22.616], [3.341, 9.786, 13.614], [1.073, 7.274, 16.278], [3.958, 3.792, 20.853], [7.461, 2.323, 22.245], [9.21, 3.472, 22.677], [3.837, 1.242, 18.589], [2.07, 7.524, 18.729], [0.459, 6.324, 20.667], [8.325, 7.115, 13.034], [2.762, 3.668, 18.127], [8.303, 6.203, 14.321], [3.333, 5.096, 16.854], [7.261, 10.036, 14.232], [0.652, 10.003, 16.965], [1.244, 8.8, 13.259], [5.066, -0.085, 14.536], [2.071, 3.475, 14.673], [3.253, 2.574, 14.372], [6.886, 7.118, 14.721], [7.176, 8.046, 13.304], [4.885, 1.443, 13.854], [3.979, -0.081, 17.136], [5.593, 4.171, 16.412], [5.113, 5.74, 12.401], [1.006, 3.705, 13.586], [4.142, 7.818, 17.208]]}, "run_times": ["melt and quench of 2 cells with the learned potential PET-MAD, 64 runs (162 atoms): 2,350 to 7,315 s each on 4 vCPUs (AMD EPYC, Intel Xeon).", "r²SCAN relaxation, 128 runs (162 atoms): 141 to 1,270 s each on 16 vCPUs (AMD EPYC, Intel Xeon).", "HSE06 single point, 4 runs (162 atoms): 645 to 1,052 s each on 16 vCPUs (AMD EPYC, Intel Xeon)."]}